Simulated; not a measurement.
{"formula": "Na2CaWF8", "space_group": "Pmmm", "property": "refractive index and optical absorption", "method": {"name": "r²SCAN+U by independent particles, moved to HSE06's gap, without excitons, local fields, phonons or spin–orbit coupling", "program": "dft", "known_error": "We have no test on magnets, and in our tests on 54 other crystals with direct gaps over 1.2 eV, it missed the refractive index measured below the gap by 3% on average."}, "notes": ["In a magnet one shift for all transitions is crude, and those within an ion's own shell, which colour many such crystals, are missing. If p, d or f levels of W form a band edge, spin–orbit coupling mixes them, which can brighten a weak or forbidden transition, though not one that parity forbids, and can shrink the spread between polarisations.", "Spin–orbit coupling, which is left out, may change the gap and this spectrum.", "The onsets share the error of HSE06's gap. In our one test on a magnet of a 4d or 5d metal HSE06's gap was about 2 eV wider than the measured one, and in 44 magnetic insulators of 3d metals it missed by 0.7 eV on average.", "Coordinates of k are in the reciprocal axes of the conventional cell.", "The remaining notes are on the crystal's structure and ground state.", "The gap in r²SCAN+U may be too narrow, but a U on Mo or W can also open a gap in a crystal that is really a metal.", "The magnetic orders were compared without spin–orbit coupling, which is strong on W, and can change which is lowest.", "r²SCAN+U can choose the wrong magnetic order, or give one to a crystal that really has none."], "caution": "The crystal's structure or ground state is in some doubt; see the notes after the results.", "values": {"refractive_index_at_long_wavelengths": 1.55, "electronic_permittivity": 2.4, "refractive_index_at_589_nm": 1.56, "refractive_index_at_589_nm_by_polarisation": {"along a": 1.58, "along b": 1.55, "along c": 1.57}, "birefringence_at_long_wavelengths": 0.024, "birefringence_at_589_nm": 0.028, "abbe_number": 53, "onset_of_direct_absorption_at_1_per_μm_eV": 4.92, "onset_above_band_gap_eV": 1.63, "onset_of_direct_absorption_at_10_per_μm_eV": 6.43, "direct_absorption_at_589_nm_per_μm": 0, "efficiency_of_an_ideal_solar_cell_0.5_μm_thick_by_direct_absorption_percent": 0.0}, "structure": {"cell": {"a": 3.622, "b": 5.452, "c": 7.574}, "sites": [["Na", "2q", 0, 0, 0.236], ["Ca", "1f", 0.5, 0.5, 0], ["W", "1h", 0.5, 0.5, 0.5], ["F", "2m", 0, 0.2532, 0], ["F", "2n", 0, 0.2897, 0.5], ["F", "4v", 0.5, 0.2753, 0.2844]], "relaxed_in": "r²SCAN+U (U = 3 eV on W)", "starting_structure": "a calculated one from the Alexandria database"}, "ground_state": {"method": "r²SCAN+U", "program": "dft", "energy_above_hull_meV_per_atom": 32, "magnetic_order": "ferromagnetic", "kind_of_order_is_decided_in_this_method": false}, "notes_on_the_results": {"notes": ["Every transition is moved down by 0.30 eV, which makes the least direct gap 3.29 eV, as in HSE06. That is also its band gap.", "The transition across r²SCAN+U's least direct gap, at the zone-boundary point k = (0.5, 0.5, 0), is forbidden or nearly so: its Kane energy 2|p|²/m is under 0.01 eV. No transition at that point up to 3.0 eV higher has a mean Kane energy of 1 eV.", "Direct absorption that is under 1 per μm, but can still matter in a thick piece, begins at the least direct gap of 3.29 eV.", "Some polarisation reaches 1 per μm at 4.85 eV, and at 6.11 eV all of them do, a spread of 1.26 eV. By axis, it is first reached at 4.85 eV along a, 6.11 eV along b and 5.16 eV along c. In between, the strongest absorption falls back to 0.85 per μm, at 5.81 eV.", "Up to 10 eV, the mean ε₂, smoothed by 0.1 eV, has peaks of 0.16 at 5.1 eV, 0.34 at 6.4 eV and 3.0 at 9.8 eV.", "The remaining notes are on the crystal's structure and ground state.", "The magnetic order is undecided, since the lowest states are too close to rank with confidence.", "The gap depends on the order: in r²SCAN+U and on the same k-points, another state, with opposed spins and no net moment, has a gap that is 0.08 eV wider.", "A U works against bonds between atoms of Mo or W, and favours moments in their place. In this crystal, atoms of Mo or W have moments, and their polyhedra share edges or faces. Not all such neighbours really bond. But if these do, their moments, their couplings and the gap may be false, and a form with shorter bonds may be more stable."]}, "run_times": {"this_property": ["HSE06 single point, 2 runs (12 atoms, 32 k-points, spin-polarised): 21 to 35 s each on 16 vCPUs (Intel Xeon).", "PBEsol+U single point, 2 runs (12 atoms, 16 k-points, spin-polarised): 6 to 7 s each on 4 vCPUs (Intel Xeon).", "PBEsol+U search for the lowest filling of the orbitals (12 atoms, 16 k-points, spin-polarised, light settings): 16 s on 4 vCPUs (Intel Xeon).", "r²SCAN+U single point with independent-particle optics (12 atoms, 256 k-points, 94 bands, k·p interpolation between the k-points, spin-polarised): 67 s on 4 vCPUs (AMD EPYC).", "r²SCAN+U single point with independent-particle optics (12 atoms, 256 k-points, 1 k-point for the optics, 31 empty bands, spin-polarised): 50 s on 4 vCPUs (AMD EPYC).", "Together these used 25 vCPU-minutes."]}}